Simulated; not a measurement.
{"formula": "SrMn3Br8", "space_group": "R-3m", "property": "electric field gradients and quadrupole couplings", "method": {"name": "r²SCAN+U+rVV10 (U = 1.7 eV on Mn)", "program": "dft", "known_error": "In our tests on 74 crystals, none a known magnet or with a U, 83 quadrupole couplings lay typically 10% from the measured ones, but small ones can be far off, and in four salts with nearly degenerate d orbitals Fe's Mössbauer splittings were mostly 1.6 to 3 times too large."}, "notes": ["The gradients are for atoms at rest. Vzz is the tensor's principal value of largest size. A coupling is the size of eQVzz/h, for the isotope's tabulated quadrupole moment Q (Stone, IAEA, INDC(NDS)-0833, 2021). A site's number counts its element's sites in the structure's order.", "The gradients are those of the magnetic state, whose order, uneven filling of the orbitals or slight distortion can give a site a gradient or an asymmetry that the structure's symmetry forbids. Where it makes a site's atoms differ, the largest is given. An NQR line leaves out the hyperfine field of that order, which would split it.", "The remaining notes are on the crystal's structure and ground state.", "In our tests on five chlorides and bromides, the gap in r²SCAN with a U was up to 1.5 eV too narrow.", "r²SCAN+U+rVV10 can choose the wrong magnetic order, or give one to a crystal that really has none."], "caution": "Some of these results are doubtful; see the notes after them.", "structure": {"cell": {"a": 8.063, "c": 18.76}, "sites": [["Sr", "3a", 0, 0, 0], ["Mn", "9e", 0.5, 0, 0], ["Br", "6c", 0, 0, 0.2533], ["Br", "18h", 0.152, 0.848, 0.5846]], "relaxed_in": "r²SCAN+U+rVV10 (U = 1.7 eV on Mn)", "starting_structure": "a calculated one from the Alexandria database"}, "values": {"sites": {"Sr": {"Vzz_1e21_V_per_m2": 2.43, "asymmetry": 0.0, "isotope": "87Sr", "quadrupole_coupling_size_MHz": 17.9, "highest_NQR_line_MHz": 2.98}, "Mn": {"Vzz_1e21_V_per_m2": 1.41, "asymmetry": 0.85, "isotope": "55Mn", "quadrupole_coupling_size_MHz": 11.2, "highest_NQR_line_MHz": 3.04}, "Br1": {"Vzz_1e21_V_per_m2": -7.23, "asymmetry": 0.0, "Vzz_axis": "along c", "isotope": "79Br", "quadrupole_coupling_size_MHz": 53.9, "highest_NQR_line_MHz": 27.0}, "Br2": {"Vzz_1e21_V_per_m2": -10.4, "asymmetry": 0.83, "Vzz_axis": "towards a neighbouring Sr", "isotope": "79Br", "quadrupole_coupling_size_MHz": 77.8, "highest_NQR_line_MHz": 43.1}}}, "ground_state": {"method": "r²SCAN+U+rVV10", "program": "dft", "energy_above_hull_meV_per_atom": 50, "magnetic_order": "antiferromagnetic"}, "notes_on_the_results": {"notes": ["By Löwdin's projections, Br1's p orbital along the axis of Vzz holds 1.89 electrons, and the two across it 1.85 each on average; Br2's p orbital along the axis of Vzz holds 1.87 electrons, and the two across it 1.83 each on average. These counts move charge from anions to cations, so they compare only between sites with like neighbours, and to about 0.03 electron. In our tests an imbalance of under 0.2 electron followed the gradient poorly.", "Where the asymmetry is near 1, Vzz's sign and axis say little.", "The remaining notes are on the crystal's structure and ground state.", "The crystal's relaxation began in space group C2/m with 12 atoms in the primitive cell, and ended within 0.03 Å of the higher symmetry of space group R-3m."]}, "run_times": {"this_property": ["r²SCAN+U+rVV10 single point with electric field gradients (24 atoms, 60 k-points, spin-polarised): 39 s on 16 vCPUs (Intel Xeon).", "r²SCAN+U+rVV10 single point (24 atoms, 60 k-points, spin-polarised): 74 s on 16 vCPUs (Intel Xeon).", "Together these used 30 vCPU-minutes."]}}